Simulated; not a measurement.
{"formula": "Zr2Co5ZnB2", "space_group": "P4/mbm", "property": "electric field gradients and quadrupole couplings", "method": {"name": "r²SCAN", "program": "dft", "known_error": "In our tests on 74 crystals, none a known magnet or with a U, 83 quadrupole couplings lay typically 10% from the measured ones, but small ones can be far off, and in four salts with nearly degenerate d orbitals Fe's Mössbauer splittings were mostly 1.6 to 3 times too large."}, "notes": ["The gradients are for atoms at rest. Vzz is the tensor's principal value of largest size. A coupling is the size of eQVzz/h, for the isotope's tabulated quadrupole moment Q (Stone, IAEA, INDC(NDS)-0833, 2021). A site's number counts its element's sites in the structure's order.", "At Zr, Co1, Co2 and Zn, a coarser mesh of k-points may change the gradient by up to a quarter, or by 0.04 × 10²¹ V/m² where it is small.", "The gradients are those of the magnetic state, whose order, uneven filling of the orbitals or slight distortion can give a site a gradient or an asymmetry that the structure's symmetry forbids. Where it makes a site's atoms differ, the largest is given. An NQR line leaves out the hyperfine field of that order, which would split it.", "The remaining notes are on the crystal's structure and ground state.", "r²SCAN puts the magnetic metals Cr, Fe and Co too low in energy beside many of their compounds, so one that has been made can seem unstable, most of all where that element is among its competing phases.", "r²SCAN can give a metal moments that are too large, or that the real one lacks, and can choose the wrong order."], "caution": "Some of these results are doubtful; see the notes after them.", "values": {"sites": {"Zr": {"Vzz_1e21_V_per_m2": -6.45, "asymmetry": 0.48, "isotope": "91Zr", "quadrupole_coupling_size_MHz": 27.4, "highest_NQR_line_MHz": 7.9}, "Co1": {"Vzz_1e21_V_per_m2": -1.86, "asymmetry": 0.47, "isotope": "59Co", "quadrupole_coupling_size_MHz": 18.8, "highest_NQR_line_MHz": 3.95}, "Co2": {"Vzz_1e21_V_per_m2": 2.1, "asymmetry": 0.71, "isotope": "59Co", "quadrupole_coupling_size_MHz": 21.3, "highest_NQR_line_MHz": 4.32}, "Zn": {"Vzz_1e21_V_per_m2": 1.9, "asymmetry": 0.0, "isotope": "67Zn", "quadrupole_coupling_size_MHz": 5.6, "highest_NQR_line_MHz": 1.68}, "B": {"Vzz_1e21_V_per_m2": -0.17, "asymmetry": 0.9, "Vzz_axis": "along c", "isotope": "11B", "quadrupole_coupling_size_MHz": 0.163, "highest_NQR_line_MHz": 0.092}}}, "structure": {"cell": {"a": 8.703, "c": 3.035}, "sites": [["Zr", "4g", 0.1773, 0.6773, 0], ["Co", "2c", 0, 0.5, 0.5], ["Co", "8j", 0.0683, 0.2248, 0.5], ["Zn", "2a", 0, 0, 0], ["B", "4g", 0.3818, 0.8818, 0]], "relaxed_in": "r²SCAN", "starting_structure": "a calculated one from the Alexandria database"}, "ground_state": {"method": "r²SCAN", "program": "dft", "energy_above_hull_meV_per_atom": 31, "magnetic_order": "antiferromagnetic"}, "notes_on_the_results": {"notes": ["By Löwdin's projections, B's p orbital along the axis of Vzz holds 0.95 electrons, and the two across it 0.97 each on average. These counts move charge from anions to cations, so they compare only between sites with like neighbours, and to about 0.03 electron. In our tests an imbalance of under 0.2 electron followed the gradient poorly.", "Where the asymmetry is near 1, Vzz's sign and axis say little."]}, "run_times": {"this_property": ["r²SCAN single point with electric field gradients, 2 runs (20 atoms, spin-polarised): 82 s (352 k-points) and 2.4 min (832 k-points) on 16 vCPUs (AMD EPYC).", "r²SCAN single point (20 atoms, 352 k-points, spin-polarised): 82 s on 16 vCPUs (AMD EPYC).", "Together these used 82 vCPU-minutes."]}}